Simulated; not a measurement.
{"formula": "CoFeP2O7", "space_group": "P1", "property": "relaxed structure and formation energy", "method": {"name": "r²SCAN+U (U = 2.3 eV on Co and 2.5 eV on Fe)", "program": "dft", "known_error": "On oxides and halides with a U in our tests, it missed measured formation enthalpies by 0.03 eV per atom and volumes by 1% on average. Its competing phases and elements may have used any of our builds. Put on one zero, their energies agreed within 0.13 meV per atom in nine of ten, but about one magnetic run in fifty ended in another state."}, "notes": ["The hull is built from a list of measured and predicted phases of these elements, in the same method. Most of those were relaxed by a learned potential and then loosely by DFT, which in a few left the potential's cell as it was.", "The energies of the metals with a U, and of O₂, F₂ and Cl₂, each have a shift that is fitted to measured formation enthalpies.", "A label such as P1 counts that element's sites, in the structure's order.", "The formation energy is relative to Co's fitted energy, Fe's fitted energy, black P (measured enthalpies usually start from red P or else from white P, which lies higher) and O₂'s fitted energy.", "Our list of phases has no other structure of this formula, so none was compared.", "Its gap is called direct or indirect in the zone of the magnetic cell, which is twice as large as the crystal's primitive cell and folds its bands.", "In our tests on oxides, the gap in r²SCAN with a U missed measured ones by 0.5 eV on average, and was about as often too wide as too narrow.", "r²SCAN+U can choose the wrong magnetic order, or give one to a crystal that really has none."], "caution": "Some of these results are doubtful; see the notes after them.", "values": {"formation_energy_eV_per_atom": -2.177, "energy_above_hull_meV_per_atom": 5, "band_gap_eV": 2.84, "gap_is_direct": false, "least_direct_gap_eV": 2.87, "density_g_per_cm3": 3.96, "volume_Å3_per_atom": 11.0, "magnetic_order": "antiferromagnetic", "kind_of_order_is_decided_in_this_method": true, "net_moment_μB_per_formula_unit": 0.0, "dimensions_of_bonding": 3, "is_polar": true, "nearest_neighbours_Å": {"P–O": 1.51, "Co–O": 2.0, "Fe–O": 2.04}, "neighbours": {"Co": "6 O at 2.00 to 2.27 Å [CoO₆ octahedron, uneven bonds, angles 77 to 113°]", "Fe": "6 O (5 at 2.04 to 2.21 and 1 at 2.55 Å)", "P1 and P2": "4 O at 1.51 to 1.58 Å", "O1, O2, O3, O5 and O7": "1 P at 1.52 to 1.53 Å, 1 Co at 2.05 to 2.27 Å and 1 Fe at 2.04 to 2.21 Å", "O4": "2 P at 1.58 Å (165° apart)", "O6": "1 P at 1.51 Å, 1 Co at 2.00 Å (P–O–Co 141°) and 1 Fe at 2.55 Å"}, "shortest_distances_of_other_pairs_Å": {"Co–Fe": 3.19}, "lowest_mixture_of_other_formulas": [{"formula": "Co2P2O7", "space_group": "P2_1/c", "share_of_atoms": 0.5, "formation_energy_eV_per_atom": -2.133, "structure_is_from": "the Materials Project"}, {"formula": "Fe2P2O7", "space_group": "P2_1/c", "share_of_atoms": 0.5, "formation_energy_eV_per_atom": -2.231, "structure_is_from": "the Materials Project"}], "energy_above_that_mixture_meV_per_atom": 5}, "structure": {"cell": {"a": 4.496, "b": 5.243, "c": 5.432, "alpha": 103.83, "beta": 97.75, "gamma": 98.6}, "sites": [["Co", "1a", 0, 0, 0], ["Fe", "1a", 0.0317, 0.369, 0.6108], ["P", "1a", 0.4172, 0.8991, 0.5319], ["P", "1a", 0.6012, 0.4642, 0.1043], ["O", "1a", 0.2368, 0.0551, 0.3836], ["O", "1a", 0.224, 0.7646, 0.6942], ["O", "1a", 0.2988, 0.3052, 0.9403], ["O", "1a", 0.5021, 0.6556, 0.3393], ["O", "1a", 0.7235, 0.065, 0.6831], ["O", "1a", 0.7804, 0.6278, 0.9597], ["O", "1a", 0.7908, 0.2941, 0.2272]], "relaxed_in": "r²SCAN+U (U = 2.3 eV on Co and 2.5 eV on Fe)", "before_relaxation": {"source": "a calculated one from the Open Quantum Materials Database", "space_group": "P1", "cell": {"a": 4.492, "b": 5.245, "c": 5.329, "alpha": 103.48, "beta": 98.15, "gamma": 98.72}, "sites": [["Co", "1a", 0, 0, 0], ["Fe", "1a", 0.0177, 0.3709, 0.6038], ["P", "1a", 0.4182, 0.8956, 0.5186], ["P", "1a", 0.5985, 0.4594, 0.0803], ["O", "1a", 0.231, 0.0539, 0.3713], ["O", "1a", 0.2317, 0.7548, 0.6828], ["O", "1a", 0.2893, 0.2989, 0.9227], ["O", "1a", 0.5103, 0.6678, 0.3107], ["O", "1a", 0.7242, 0.0625, 0.6765], ["O", "1a", 0.7791, 0.614, 0.9238], ["O", "1a", 0.7851, 0.2916, 0.2159]]}}, "notes_on_the_results": {"notes": ["DFT reaches this structure both by itself and after a learned potential has taken the relaxation's first steps. No distortion of lower symmetry was looked for, except any that an order of spins or orbitals brings, so the crystal may be unstable against one.", "Through its 6 O, Co shares edges with 3 Fe, and corners with 6 P. Through its 6 O, Fe shares edges with 3 Co, and corners with 6 P. Through its 4 O, each P shares corners with 3 Co, 3 Fe and 1 P (P–O–P 165°).", "Occupations of the d shells' natural orbitals, out of 1 for each spin, with U = 2.3 eV on Co and 2.5 eV on Fe: Co, majority 1.00 × 4, 0.99 and minority 1.00, 0.99, 0.10, 0.08, 0.04; Fe, majority 1.00 × 3, 0.99 × 2 and minority 0.99, 0.10, 0.06, 0.03 × 2.", "The electrons with a U may settle in several states, and this is the lowest that a search found in this cell."]}, "run_times": {"relaxation_and_ground_state": ["The learned potential PET-OMat, first guess at the structure, which DFT may not use (11 atoms): 12 s on 4 vCPUs (AMD EPYC).", "r²SCAN+U single point, 13 runs: from 17 s (11 atoms, 96 k-points, light settings) to 81 s (11 atoms, 96 k-points, spin-polarised, light settings) on 4 vCPUs (AMD EPYC), summing to 11 min.", "r²SCAN+U single point, 17 runs (spin-polarised): from 21 s (22 atoms, 48 k-points, light settings) to 3.0 min (22 atoms, 180 k-points) on 16 vCPUs (AMD EPYC), summing to 15 min.", "r²SCAN+U search for the lowest filling of the orbitals, 3 runs (spin-polarised, light settings): from 2.2 min to 3.4 min (both of those: 11 atoms, 24 k-points) on 4 vCPUs (AMD EPYC), summing to 8.7 min.", "r²SCAN+U relaxation, 2 runs (11 atoms, spin-polarised): 20 s (54 k-points, 6 steps) and 73 s (96 k-points, 11 steps) on 16 vCPUs (AMD EPYC).", "r²SCAN+U single point with band energies, 2 runs (22 atoms, 180 k-points, spin-polarised): 60 s (bands at 76 k-points) and 75 s (bands at 148 k-points) on 16 vCPUs (AMD EPYC).", "Together these used 6.3 vCPU-hours."]}}